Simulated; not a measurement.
{"formula": "NiRh", "space_group": "C2", "property": "magnetocrystalline anisotropy and orbital moments", "method": {"name": "r²SCAN with spin–orbit coupling, in the projected form, by second variation, summed by tetrahedra, without the spins' canting", "program": "dft", "known_error": "On 20 ferromagnetic metals in our tests, given their measured structures and orders, it had the measured easy direction for 16 and the anisotropy constant within a factor of two for 10, but another order can reverse its sign. r²SCAN has no unique form for spins that can tilt. On 60 random magnets with small cells, in the DFT code but with smearing, older PAW data and coarser k-meshes, the spin–orbit part in its multicollinear form, which we trust less, differed from the projected form's by a median of 21%, and had the other sign for 6."}, "notes": ["The anisotropy field is 2K/M, the magnetic hardness is √(K/μ₀M²), and the bound on the energy product is for a coercivity as large as that field.", "The anisotropy is for 0 K, and includes the dipolar energy. We haven't tested the orbital moments against measurements.", "An element's sites are numbered as they come in the structure.", "The remaining notes are on the crystal's structure and ground state.", "r²SCAN can give a metal moments that are too large, or that the real one lacks, and can choose the wrong order."], "caution": "The crystal's structure or ground state is in some doubt; see the notes after the results.", "structure": {"cell": {"a": 4.495, "b": 7.789, "c": 4.5, "beta": 109}, "sites": [["Ni", "2a", 0, 0, 0], ["Ni", "2a", 0, 0.3343, 0], ["Ni", "2b", 0, 0.4982, 0.5], ["Rh", "2a", 0, 0.6605, 0], ["Rh", "2b", 0, 0.1678, 0.5], ["Rh", "2b", 0, 0.8357, 0.5]], "relaxed_in": "r²SCAN", "starting_structure": "a calculated one from the Alexandria database"}, "values": {"anisotropy_constant_MJ_per_m3": 0.45, "anisotropy_energy_meV_per_magnetic_atom": 0.035, "easy_axis": "b", "hard_axis": "[0.85 0 1]", "direction_is_clear_of_the_k_point_error": true, "anisotropy_field_T": 1.5, "magnetic_hardness_parameter": 0.97, "bound_on_the_energy_product_kJ_per_m3": 119, "spin_magnetisation_T": 0.77, "orbital_moments_μB": {"spins along b": {"Ni1": 0.061, "Ni2": 0.056, "Ni3": 0.06, "Rh1": 0.057, "Rh2": 0.046, "Rh3": 0.037}, "spins along [1 0 −0.73]": {"Ni1": 0.063, "Ni2": 0.062, "Ni3": 0.058, "Rh1": 0.059, "Rh2": 0.048, "Rh3": 0.044}}}, "ground_state": {"method": "r²SCAN", "program": "dft", "energy_above_hull_meV_per_atom": 27, "magnetic_order": "ferromagnetic"}, "notes_on_the_results": {"notes": ["Spin–orbit coupling is added to the collinear state by second variation. In r²SCAN the spin moments within atomic spheres are Ni1 1.00, Ni2 1.02, Ni3 0.85, Rh1 0.92, Rh2 0.75, Rh3 0.70 μB. The magnetic atoms are taken to be those of Ni1, Ni2, Ni3, Rh1, Rh2 and Rh3.", "The easiest direction is b. Spins along [1 0 −0.73] cost 0.0347 meV per magnetic atom more, and along [0.85 0 1], the hardest, 0.1926. The barrier between the first two is K = 0.45 MJ/m³, to within about 0.08 from the k-points and how they are summed.", "In meV per magnetic atom, the energy along [1 0 −0.73] less that along b is made of +0.0217 from spin–orbit coupling in second variation with smearing, +0.0130 from removing the smearing and +0.0000 from the dipolar fields between the atoms (without a sample's shape). Half the change in each element's spin–orbit energy is Ni −0.0388, Rh +0.0597. That splits what two elements cause together equally between them, and would add up to the first part if second order were exact. The shares leave out what removing the smearing adds, so they are at best a rough guide to which element causes the anisotropy.", "Orbital moments are means over a site's atoms, projected on orthogonalised (Löwdin) atomic orbitals, in second variation, and positive where parallel to the atom's spin.", "The dipolar part is summed over the spin density of the run without spin–orbit coupling. It leaves out each atom's field on itself, taking an atom to be all the points that lie nearest to it.", "In its projected form, r²SCAN sees the spin density only along the direction that is being tested, so a tilt of the spins away from that direction has no exchange field. Symmetry lets the spins cant when they lie along some of these directions. The projected form leaves out the energy of that canting, which can exceed the whole anisotropy, and reverse its sign.", "The finest k-mesh has 14,175 points. The directions' energies are summed on it by tetrahedra, which have no smearing but converge more slowly with the k-mesh. The density, the spin and orbital moments and the elements' shares have a Gaussian smearing of 0.1 eV. The PAW data and the cutoff, of 528 eV, are the defaults of the DFT code.", "The remaining notes are on the crystal's structure and ground state.", "The ground state leaves out spin–orbit coupling, which is strong on Rh, and can change or remove the moments, and with them the order and any gap."]}, "run_times": {"this_property": ["r²SCAN single point (6 atoms, 525 k-points, spin-polarised): 65 s on 8 vCPUs (Intel Xeon).", "NumPy and SciPy, dipolar sum over the spin density: 3 s on 8 vCPUs (Intel Xeon).", "r²SCAN single point with force-theorem magnetic anisotropy, continued from the converged state, 2 runs (6 atoms, 525 k-points, spin-polarised): 9.8 min (4,200-point k-mesh for the non-self-consistent bands) and 21 min (14,175-point k-mesh for the non-self-consistent bands) on 8 vCPUs (Intel Xeon).", "Together these used 4.3 vCPU-hours."]}}